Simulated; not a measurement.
{"step": "Al(CH3)3F* → Al(CH3)2F* + CH3*", "face": "Ru(0001)", "about": "Part of a network of reactions for the thermal atomic layer deposition of Ru on itself. The slab was cut from the crystal at rev-vdW-DF2's lattice (a = 2.711, c = 4.276 Å), and is 6.4 Å thick, with its lowest 50% of atoms held. In rev-vdW-DF2's tests of this slab with Cl, CO and an adatom, a finer k-mesh than the energies' moved an energy of adsorption by up to 0.01 eV (0.5%), a wider cell (where the site was the same) by 0.01 eV (0.6%), and more held layers by 0.07 eV (3.3%), where the percentages are of those energies' mean size.", "method": "Plane-wave PAW DFT in our DFT code. rev-vdW-DF2 made the structures and vibrations, from starts that learned potentials proposed, and r²SCAN+rVV10, optB88-vdW and RPBE are single points on those structures. optB88-vdW is close kin to rev-vdW-DF2, so their agreement shows little, and RPBE has no dispersion, so it binds large fragments too weakly. A star marks what is adsorbed. Each fragment is alone in its cell on a clean face, where a film that grows is crowded and rough. Energies are electronic, with no zero-point energy unless they say so. The slab is Ru64, with its lowest 32 atoms held, in a cell of 1.02 nm² by 25 Å, with a dipole correction. Its k-mesh is 2×2 shifted for structures and 3×3 shifted for energies, which are extrapolated from a Gaussian smearing of 0.2 eV. Each energy had a search for lower electronic states. rev-vdW-DF2's also tested for a magnet, and the other methods have spin only where it found one. Wavenumbers are with the slab held still, so by the reduced mass the stretch of a bond to one of its atoms is too low, by up to about half where that atom is much the lighter. Reactants and products are each at their lowest found, and apart, from runs that aren't among those timed here. Atoms count as bonded within 1.22 times the sum of their covalent radii plus 0.1 Å, and hollows of different stacking aren't told apart.", "search": "The learned potential PET-MAD began 18 scans and 40 guesses with the bonds half made, and refined the lowest, which it also tried at 24 other places. Another learned potential climbed from 32 copies of the lowest tops. DFT tried 4 of the lowest paths, and a lower one may exist. Moves between sites and conformers are taken to be faster than the step. One calculator jumped between all these structures, which is the likely cause of any warning on its trajectory's energy.", "known_errors": ["Against 15 barriers of small molecules on Ru, Rh, Ir and NiAl, derived from measurements (three are those of functionals that match molecular beams, one of them RPBE), the mean absolute error was 0.41 eV (46% of the mean size) in rev-vdW-DF2, 0.50 (55%) in r²SCAN+rVV10, 0.35 (39%) in optB88-vdW and 0.16 (18%) in RPBE. On average rev-vdW-DF2 put the 7 from the gas 0.56 eV (77%) too low, the 5 splittings on the surface 0.29 eV (31%) too low and the 3 recombinations 0.28 eV (22%) too high. In rev-vdW-DF2, 29 differences between them of over 0.2 eV (0.87 on average) were 58% off, and 86% had the right sign. So rev-vdW-DF2 missed our pass mark (0.2 eV and 25%, with differences under 50% off and 85% right in sign). RPBE met it. Trends between faces are barely tested. No measured case had a halogen, a precursor or a large ligand, or was on Mo or a silicide.", "In all 26 whole reactions that were checked against tabulated enthalpies (of metal halides, carbonyls and RuO₄), all four methods put the way from the gaseous precursor to the film too far uphill, by a mean 1.6 to 1.9 eV a molecule (47% to 57% of the mean size). Their spread doesn't show this error, and how it's shared among the steps is unknown.", "A random 162 steps were searched again on PET-MAD alone, about three times as hard and from another seed. In rev-vdW-DF2 its top was over 0.1 eV lower (about 14% of a typical barrier) in 24, and that much higher in 11. Only 10 of the lower ones were converged saddles that lead to the products, and those were at most 0.5 eV lower.", "As a test of the program alone, VASP made r²SCAN+rVV10 single points on the same structures for 1099 steps of smaller fragments without spin. Its barriers differed from our DFT code's by a mean 0.004 eV (0.6% of their mean size), and by at most 0.03."], "outcome": "The top is a saddle that was converged on DFT's forces, with a negative curvature along its mode. DFT relaxations from its two sides gave the structures before and after it. Those could stop at 0.05 eV/Å, so either may be a shelf and no true minimum. The Al–C distance is already 2.70 Å in the minimum before this saddle, as such a bond is stretched in the reactant too.", "top_above_the_reactants_eV": {"rev-vdW-DF2": 0.04, "r²SCAN+rVV10": 0.02, "optB88-vdW": 0.05, "RPBE": 0.04, "range": "0.03 eV, of values near zero (0.03 eV without RPBE)"}, "rates": {"about": "By transition-state theory, at kT/h over the highest in free energy of the top and the two sides, with no tunnelling, diffusion or count of equivalent paths. Where two fragments meet, a constant is per site, and is to be multiplied by both coverages. The adsorbate's atoms vibrate harmonically on a rigid slab, with imaginary modes and those under 50 cm⁻¹ raised to that, which understates the entropy of what is loosely bound.", "°C": [200, 300, 400], "forward": {"rev-vdW-DF2_zero_point_change_to_the_top_eV": -0.01, "rev-vdW-DF2_prefactor_over_the_top_at_300_°C_per_s": "1.4e+12", "log10_rate_constant_per_s": {"rev-vdW-DF2": [11.8, 11.9, 11.9], "r²SCAN+rVV10": [12.0, 12.0, 12.0], "optB88-vdW": [11.7, 11.8, 11.8], "RPBE": [11.7, 11.8, 11.9], "range": [0.3, 0.2, 0.2], "range_without_RPBE": [0.3, 0.2, 0.2]}}}, "in_rev-vdW-DF2": {"apart": {"Al(CH3)3F*": "Al to 3 Ru; C to 2 Ru (×2); H to 1 Ru (×2); F to 1 Ru", "CH3*": "C to 3 Ru"}, "along_the_path": {"before": {"eV_against_the_top_on_the_structures_mesh": -0.02, "parting_Al1–C2_Å": 2.7, "bonded": "Al to 3 Ru; C to 2 Ru (×2); H to 1 Ru (×2); F to 1 Ru"}, "top": {"eV_against_the_top_on_the_structures_mesh": 0.0, "parting_Al1–C2_Å": 2.85, "bonded": "Al to 3 Ru; C to 2 Ru (×2); H to 1 Ru (×2); F to 1 Ru"}, "after": {"eV_against_the_top_on_the_structures_mesh": -0.06, "parting_Al1–C2_Å": 3.09, "bonded": "Al to 3 Ru; C to 3 Ru; H to 1 Ru (×3); C to 2 Ru; F to 1 Ru"}}, "at_the_top": {"bonds_to_the_slab_Å": {"Al1–Ru(s)": [2.54, 2.57, 2.9], "C2–Ru(s)": [2.19, 2.32], "H5–Ru(s)": [1.88], "C10–Ru(s)": [2.2, 2.35], "H11–Ru(s)": [1.87], "F14–Ru(s)": [2.33]}, "own_bonds_Å": {"C2–H5": 1.18, "Al1–C6": 1.96, "C10–H11": 1.18, "Al1–F14": 1.75}, "bader_charge_e": -0.05, "bader_charges_e": {"Al1": 2.14, "C2": -0.35, "C6": -0.7, "C10": -0.36, "F14": -0.85}, "work_function_eV": {"clean": 5.3, "with_it": 4.74}, "d_band_centre_of_the_bonded_atoms_when_clean_eV": -1.46, "largest_move_of_a_slab_atom_Å": 0.13, "wavenumbers_cm-1": "112i 67 91 107 111 129 139 177 193 246 255 278 339 350 407 409 572 601 637 645 651 670 801 813 1179 1196 1232 1320 1321 1400 1403 1489 1492 2172 2187 2803 2887 2923 2931 2961 3007 3009", "structure_Å": "Al1 0.00 0.00 2.15; C2 2.72 -0.79 1.84; H3 2.46 -0.13 2.68; H4 2.66 -1.83 2.23; H5 3.88 -0.58 1.85; C6 0.03 -0.90 3.89; H7 0.87 -0.56 4.51; H8 0.11 -1.99 3.77; H9 -0.89 -0.69 4.46; C10 -2.65 -0.41 1.91; H11 -3.83 -0.41 1.87; H12 -2.52 0.48 2.55; H13 -2.49 -1.31 2.52; F14 0.00 1.74 2.35; Ru(s) -1.43 -0.43 0.09; Ru(s) 1.46 -0.43 0.08; Ru(s) 0.02 1.98 0.03; Ru(s) 4.07 -0.39 0.00; Ru(s) -4.03 -0.39 0.01"}}, "notes": ["Al(CH3)2F* has no energy, as it relaxed to AlF* + 2 CH3*."], "doubts": ["Some of these results are doubtful; see the notes after them."], "notes_on_the_results": {"doubts": ["Al(CH3)3F* is 1.31 eV higher in rev-vdW-DF2 in the lowest pose found with no bond past the usual limit.", "Al(CH3)3F* has a pose 0.19 eV lower in rev-vdW-DF2 that counts as broken, though its Al–C distance is only 2.76 Å, so its energy depends on where a bond is taken to end."]}, "run_times": ["a search for a fragment's poses with the learned potential PET-MAD (78 atoms): 1,143 s on 16 vCPUs (Intel Xeon).", "a search for a step's saddles with the learned potential PET-MAD (78 atoms): 1,563 s on 16 vCPUs (AMD EPYC).", "rev-vdW-DF2 search for a saddle and its ends in our DFT code, with the learned potential PET-MAD choosing the steps, 6 runs (78 atoms): 389 to 4,572 s each on 16 vCPUs (AMD EPYC, Intel Xeon).", "rev-vdW-DF2 relaxation of a slab in our DFT code (64 atoms): 29 s on 16 vCPUs (AMD EPYC).", "rev-vdW-DF2 single point on a slab in our DFT code, with a search for lower electronic states, 3 runs (64 to 78 atoms): 18 to 319 s each on 16 vCPUs (AMD EPYC).", "r²SCAN+rVV10 single point on a slab in our DFT code, with a search for lower electronic states, 2 runs (64 to 78 atoms): 115 to 248 s each on 16 vCPUs (AMD EPYC, Intel Xeon).", "optB88-vdW single point on a slab in our DFT code, with a search for lower electronic states, 2 runs (64 to 78 atoms): 35 to 76 s each on 16 vCPUs (AMD EPYC).", "RPBE single point on a slab in our DFT code, with a search for lower electronic states, 2 runs (64 to 78 atoms): 31 to 165 s each on 16 vCPUs (AMD EPYC, Intel Xeon).", "searches for saddles and their ends with a learned potential, and not DFT (78 atoms): 35 s on one shared H100.", "rev-vdW-DF2 force constants of an adsorbate by finite differences in our DFT code, 3 runs (78 atoms): 515 to 1,162 s each on 16 vCPUs (AMD EPYC, Intel Xeon)."]}